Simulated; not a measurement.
{"material": "amorphous In₇₀Sn₂₅Ge₅ oxide", "nominal_atomic_percent": {"Ge": 1.89, "In": 26.42, "O": 62.26, "Sn": 9.43}, "how_its_cells_were_made": "The learned potential PET-MAD-S 1.6 cooled 6 melts of about 98 atoms (starting temperature 3500 to 4100 K) at 77 to 270 K/ps, with its pressure corrected to DFT's, to 45% of their starting temperature, and then to 300 K in a few ps. VASP, in r²SCAN+rVV10 without spin, then relaxed each glass's atoms and volume at 0 K. Springs kept the hot anions from pairing. So fast a quench leaves more disorder than a real glass has, and the composition may really crystallise or unmix.", "cell": "Number 2 of 6. One cell's values scatter about the glass's.", "atoms_in_the_cell": {"Ge": 2, "In": 26, "O": 61, "Sn": 9}, "structure": {"method": "A learned potential's quench, last relaxed in r²SCAN+rVV10 by our DFT code.", "cubic_cell_side_angstrom": 10.976, "positions_angstrom": {"Ge": [[4.37, 6.69, 5.14], [3.34, 10.03, 1.05]], "In": [[5.28, 1.76, 2.22], [2.66, 5.9, 9.45], [6.56, 6.47, 2.38], [7.55, 7.93, 5.43], [5.97, 3.65, 4.67], [9.91, 8.48, 3.05], [8.33, 2.3, 6.54], [5.31, 9.48, 3.59], [3.47, 4.7, 1.95], [0.71, 9.06, 10.23], [10.38, 1.2, 9.26], [6.02, 4.72, 10.89], [7.92, 9.95, 8.51], [3.09, 2.35, 10.47], [6.04, 6.93, 8.3], [2.79, 3.79, 4.98], [5.41, 0.58, 6.08], [10.48, 9.71, 6.3], [8.08, 10.63, 0.75], [0.78, 3.72, 7.39], [6.55, 1.7, 9.75], [2.34, 0.71, 7.37], [9.08, 5.32, 4.17], [8.02, 10.95, 4.01], [0.72, 6.49, 1.45], [9.22, 4.29, 9.48]], "O": [[2.76, 4.38, 7.97], [9.78, 2.82, 7.89], [7.94, 8.93, 10.53], [8.18, 6.25, 8.95], [10.8, 5.28, 8.38], [7.04, 0.84, 7.42], [1.48, 1.89, 0.72], [3.08, 7.87, 5.52], [8.18, 7.24, 3.43], [10.27, 5.32, 0.36], [4.04, 10.96, 4.51], [7.15, 4.7, 3.4], [9.18, 9.28, 4.77], [1.44, 1.99, 8.7], [4.48, 4.94, 5.77], [6.75, 1.32, 0.85], [1.82, 7.25, 10.85], [8.54, 8.46, 7.23], [3.07, 5.9, 3.89], [10.49, 10.78, 10.83], [6.92, 10.0, 2.46], [10.48, 2.36, 2.38], [8.68, 6.12, 6.03], [4.32, 9.27, 10.84], [3.96, 2.32, 6.31], [4.65, 2.24, 9.07], [6.55, 3.49, 6.67], [4.14, 10.71, 7.48], [1.4, 4.6, 2.29], [9.47, 3.45, 4.97], [4.67, 3.28, 0.77], [9.54, 10.63, 2.37], [1.42, 10.46, 5.99], [6.44, 1.59, 4.17], [4.19, 3.27, 3.45], [10.8, 6.42, 3.48], [1.27, 2.38, 5.68], [2.11, 10.03, 9.02], [1.21, 5.01, 5.67], [10.01, 10.59, 8.02], [3.79, 7.35, 8.5], [7.32, 3.59, 9.78], [10.26, 8.03, 1.07], [6.0, 8.98, 8.56], [4.9, 5.97, 1.19], [6.56, 9.88, 5.24], [0.22, 7.67, 6.41], [5.15, 5.16, 9.0], [8.23, 0.59, 9.8], [5.79, 7.08, 6.26], [7.55, 6.09, 0.61], [3.83, 0.74, 1.09], [9.46, 0.87, 5.29], [10.08, 2.76, 10.6], [1.01, 8.6, 3.8], [3.49, 9.25, 2.63], [10.31, 7.81, 9.32], [2.23, 4.3, 10.8], [1.1, 0.56, 3.45], [5.38, 7.4, 3.83], [1.59, 9.93, 1.05]], "Sn": [[2.29, 10.06, 4.24], [4.68, 3.73, 7.62], [9.75, 6.83, 7.58], [4.0, 9.27, 8.86], [1.35, 6.85, 4.9], [8.92, 7.23, 10.7], [10.79, 2.04, 4.34], [0.4, 3.6, 0.85], [0.29, 0.5, 1.57]]}}, "density": {"method": "The volume that VASP's r²SCAN+rVV10 gave after the learned potential's quench.", "known_error": "It was 4% from the measured density (root mean square) in 45 oxide glasses and dense films.", "g_per_cm3": 6.5}, "thermal_conductivity": {"method": "Calculated by the harmonic theory of Allen and Feldman, in r²SCAN+rVV10 without spin, by our plane-wave PAW DFT code. That relaxed the cell's atoms again at its volume, to 0.003 eV/Å, and found its force constants by perturbation theory, at 500 eV and Γ. They were interpolated to 4×4×4 wavevectors, with the long-ranged forces of the Born charges. A mode's diffusivity sums its couplings to the others by the heat flux, and we gave that sum's delta function a Gaussian's standard deviation of 1 meV, which is four spacings of the lower half of the modes. The modes have Bose–Einstein statistics, and the structure is frozen at every temperature. Anharmonicity, the long free paths of sound waves, any electrons' heat and a film's interfaces are left out.", "known_error": "It usually reads low, and it failed its check on films. For about 55 bulk oxide glasses at room temperature, it gave a median 0.8 of the measured value, and 0.65 to 1.1 for eight in ten. About a quarter of those were measured as diffusivities, which we multiplied by our own heat capacities. For 19 oxide and nitride films the median was 0.8 too, but that range was 0.5 to 1.6, and it predicted the changes between one laboratory's films no better than assuming none. In–Zn and In–Ga–Zn oxides read 0.45 to 0.75, and no oxide of Hf or Zr could be checked. Other temperatures are nearly unchecked, and the cold values can be much lower still, as Si₃N₄'s was at 100 K.", "at_300_k_w_per_m_k": 0.733, "along_x_y_and_z_at_300_k_w_per_m_k": [0.746, 0.722, 0.733], "by_temperature_w_per_m_k": {"100 K": 0.418, "150 K": 0.545, "200 K": 0.633, "250 K": 0.692, "300 K": 0.733, "400 K": 0.783, "500 K": 0.81, "600 K": 0.826}}, "dielectric_response": {"method": "Perturbation theory in r²SCAN+rVV10 by our DFT code, on a shifted 2×2×2 mesh, with the ions' part from the harmonic modes at Γ. One soft mode can dominate that part in a cell.", "known_error": "These weren't themselves checked against measurements. In 356 oxide cells both constants were a median 2% above those of a method in VASP, whose static constant erred by about 25% against measured oxides. That one was 1.6 to 1.8 times too high for five of nine films with much La or Zr, and only 0.4 to 0.6 of the four highest measured constants, those of Nb₂O₅, SrTa₂O₆, LaLuO₃ and a bismuth borate.", "electronic_dielectric_constant": 4.3, "static_dielectric_constant": 18.8, "mean_born_charges_e": {"Ge": 3.53, "In": 3.26, "O": -2.1, "Sn": 4.0}}, "notes_on_the_results": {"remarks": ["2 of the 6 melts showed Bragg peaks at first, and ended amorphous only when cooled again, faster."]}, "run_times": ["r²SCAN+rVV10 relaxation, perturbation theory with a field and Allen–Feldman sums in our DFT code (98 atoms): 633 s on 16 vCPUs (AMD EPYC)."]}